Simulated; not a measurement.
{"formula": "Cs2Rb5O2Br3", "space_group": "I4/mmm", "property": "band gap", "method": {"name": "HSE06, without phonons or spin–orbit coupling, but for the values that name the coupling", "program": "dft", "known_error": "In our tests on 150 semiconductors to which it gave 1 to 4 eV, HSE06 missed the measured gap by 0.3 eV on average, and was up to about 1 eV too narrow in ionic ones."}, "values": {"band_gap_eV": 1.95, "gap_type": "direct", "valence_top_at": "Γ", "conduction_bottom_at": "Γ", "least_direct_gap_eV": 1.95, "band_gap_with_spin_orbit_eV": 1.95}, "structure": {"cell": {"a": 5.444, "c": 28.388}, "sites": [["Cs", "4e", 0, 0, 0.1919], ["Rb", "2a", 0, 0, 0], ["Rb", "8g", 0, 0.5, 0.093], ["O", "4e", 0, 0, 0.0969], ["Br", "2b", 0, 0, 0.5], ["Br", "4e", 0, 0, 0.3256]], "relaxed_in": "r²SCAN+rVV10", "starting_structure": "a calculated one from the Alexandria database"}, "ground_state": {"method": "r²SCAN+rVV10", "program": "dft", "energy_above_hull_meV_per_atom": 10, "band_gap_eV": 1.08, "magnetic_order": "none"}, "notes_on_the_results": {"notes": ["Spin–orbit coupling doesn't change the gap in r²SCAN on this structure, and so is taken not to change HSE06's."]}, "run_times": {"this_property": ["HSE06 single point with band energies (12 atoms, 49 k-points, bands at 4 k-points): 21 s on 16 vCPUs (Intel Xeon).", "r²SCAN single point, 2 runs (12 atoms): 5 s (25 k-points) and 9 s (100 k-points) on 4 vCPUs (AMD EPYC).", "r²SCAN single point with band energies, 6 runs (12 atoms, 25 k-points): from 5 s (bands at 3 k-points) to 11 s (bands at 6 k-points) on 4 vCPUs, summing to 48 s.", "r²SCAN+SOC single point with band energies (12 atoms, 25 k-points, with a search for the band edges over many further k-points): 14 s on 16 vCPUs (Intel Xeon).", "Together these used 13 vCPU-minutes.", "Of these, the runs added for a study of the band edges with spin–orbit coupling (methods run: r²SCAN, r²SCAN+SOC) used 7.9 vCPU-minutes.", "A calculation may also rest on runs that weren't added for it."]}}